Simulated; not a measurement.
{"series": "Core levels after adsorption of aniline on hexagonal La₂O₃(0001)", "what_changes": "how the surface is ended", "about": "These values are gathered from the members' own records, and the series may have further members that aren't given here. A pair of members is compared in the methods that have both. The methods disagree on it if two put it in opposite orders, each by more than any stated margin, and it's otherwise too close to tell if one is within that margin. Signs are counted likewise. A percentage is null where the mean size is within the margin. Agreement between methods doesn't show that they're right.", "quantities": [{"quantity": "N 1s binding energy from the clean face's vacuum level, in eV", "methods_and_checks": ["Plane-wave PAW DFT in VASP 6.6.1, as the difference of total energies with and without a core hole, corrected on a surface for the hole's periodic images. Each functional takes the same structure, which r²SCAN+rVV10 in our DFT code relaxed, mostly from a learned potential's proposal. Each element's binding energies are tied to one measured line, so the functionals' agreement on their size shows little, and it's their changes between members that test them. The runs have a frozen core, and on our test molecules r²SCAN's 2p shifts of Al, Si, P and S were on average 6 to 7% larger than all-electron PySCF's, by up to 0.6 eV, and some metals' were off by as large a share or more. A small shift whose initial- and final-state parts nearly cancel can be off by a larger one. A member with unlike atoms of an element gives the sort that its note names. Unless the quantity names an element, that atom can be of another element from one member to the next, as the one that binds comes first. Outside metals each face has its own zero, its vacuum level, so a change of binding energy between faces includes that of their potentials, and spectra wouldn't show it as it stands. Members can differ in their site and coverage, and their own records have the known errors."], "members": [{"member": "bare hexagonal La₂O₃(0001)", "note": "1s of N in aniline, bonded to 2 H and C, and to La of the surface; its own record has a doubt; its sort is unchecked against measurements. Its energy was slow to settle, as La₂O₃'s is without a hole too.", "r²SCAN": 404.1, "HSE06": 404.13, "PBEsol": 404.06}, {"member": "hydroxylated hexagonal La₂O₃(0001), with 10.0 OH per nm²", "note": "1s of N in aniline, bonded to 2 H and C, and to La of the surface; its own record has a doubt; its sort is unchecked against measurements. Its energy was slow to settle, as La₂O₃'s is without a hole too.", "r²SCAN": 403.28, "HSE06": 403.31, "PBEsol": 403.23}], "agreement": {"margin": 0.1, "all methods": {"on_each_member's_sign": {"agree": 2, "disagree": 0}, "on_each_pair's_order": {"agree": 1, "disagree": 0}}, "HSE06 against r²SCAN": {"on_each_member's_sign": {"agree": 2, "disagree": 0}, "on_each_pair's_order": {"agree": 1, "disagree": 0}, "mean_difference": 0.03, "mean_absolute_difference_as_percent_of_the_mean_size": 0.0, "mean_absolute_difference_in_changes_between_members_as_percent_of_their_mean_size": 0.0}, "PBEsol against r²SCAN": {"on_each_member's_sign": {"agree": 2, "disagree": 0}, "on_each_pair's_order": {"agree": 1, "disagree": 0}, "mean_difference": -0.045, "mean_absolute_difference_as_percent_of_the_mean_size": 0.0, "mean_absolute_difference_in_changes_between_members_as_percent_of_their_mean_size": 1.2}}}, {"quantity": "shift from free aniline's N bonded to 2 H and C, in eV", "methods_and_checks": ["Plane-wave PAW DFT in VASP 6.6.1, as the difference of total energies with and without a core hole, corrected on a surface for the hole's periodic images. Each functional takes the same structure, which r²SCAN+rVV10 in our DFT code relaxed, mostly from a learned potential's proposal. Each element's binding energies are tied to one measured line, so the functionals' agreement on their size shows little, and it's their changes between members that test them. The runs have a frozen core, and on our test molecules r²SCAN's 2p shifts of Al, Si, P and S were on average 6 to 7% larger than all-electron PySCF's, by up to 0.6 eV, and some metals' were off by as large a share or more. A small shift whose initial- and final-state parts nearly cancel can be off by a larger one. A member with unlike atoms of an element gives the sort that its note names. Unless the quantity names an element, that atom can be of another element from one member to the next, as the one that binds comes first. Outside metals each face has its own zero, its vacuum level, so a change of binding energy between faces includes that of their potentials, and spectra wouldn't show it as it stands. Members can differ in their site and coverage, and their own records have the known errors."], "members": [{"member": "bare hexagonal La₂O₃(0001)", "note": "1s of N in aniline, bonded to 2 H and C, and to La of the surface; counted from free aniline's N bonded to 2 H and C; its own record has a doubt; its sort is unchecked against measurements. Its energy was slow to settle, as La₂O₃'s is without a hole too.", "r²SCAN": -1.18, "HSE06": -1.15, "PBEsol": -1.25}, {"member": "hydroxylated hexagonal La₂O₃(0001), with 10.0 OH per nm²", "note": "1s of N in aniline, bonded to 2 H and C, and to La of the surface; counted from free aniline's N bonded to 2 H and C; its own record has a doubt; its sort is unchecked against measurements. Its energy was slow to settle, as La₂O₃'s is without a hole too.", "r²SCAN": -2.0, "HSE06": -1.97, "PBEsol": -2.08}], "agreement": {"margin": 0.1, "all methods": {"on_each_member's_sign": {"agree": 2, "disagree": 0}, "on_each_pair's_order": {"agree": 1, "disagree": 0}}, "HSE06 against r²SCAN": {"on_each_member's_sign": {"agree": 2, "disagree": 0}, "on_each_pair's_order": {"agree": 1, "disagree": 0}, "mean_difference": 0.03, "mean_absolute_difference_as_percent_of_the_mean_size": 1.9, "mean_absolute_difference_in_changes_between_members_as_percent_of_their_mean_size": 0.0}, "PBEsol against r²SCAN": {"on_each_member's_sign": {"agree": 2, "disagree": 0}, "on_each_pair's_order": {"agree": 1, "disagree": 0}, "mean_difference": -0.075, "mean_absolute_difference_as_percent_of_the_mean_size": 4.7, "mean_absolute_difference_in_changes_between_members_as_percent_of_their_mean_size": 1.2}}}, {"quantity": "C 1s binding energy from the clean face's vacuum level, in eV", "methods_and_checks": ["Plane-wave PAW DFT in VASP 6.6.1, as the difference of total energies with and without a core hole, corrected on a surface for the hole's periodic images. Each functional takes the same structure, which r²SCAN+rVV10 in our DFT code relaxed, mostly from a learned potential's proposal. Each element's binding energies are tied to one measured line, so the functionals' agreement on their size shows little, and it's their changes between members that test them. The runs have a frozen core, and on our test molecules r²SCAN's 2p shifts of Al, Si, P and S were on average 6 to 7% larger than all-electron PySCF's, by up to 0.6 eV, and some metals' were off by as large a share or more. A small shift whose initial- and final-state parts nearly cancel can be off by a larger one. A member with unlike atoms of an element gives the sort that its note names. Unless the quantity names an element, that atom can be of another element from one member to the next, as the one that binds comes first. Outside metals each face has its own zero, its vacuum level, so a change of binding energy between faces includes that of their potentials, and spectra wouldn't show it as it stands. Members can differ in their site and coverage, and their own records have the known errors."], "members": [{"member": "bare hexagonal La₂O₃(0001)", "note": "1s of C in aniline, bonded to N and 2 C, and to La of the surface; its own record has a doubt; its sort is unchecked against measurements. Its energy was slow to settle, as La₂O₃'s is without a hole too.", "r²SCAN": 290.95, "HSE06": 291.09, "PBEsol": 290.94}, {"member": "hydroxylated hexagonal La₂O₃(0001), with 10.0 OH per nm²", "note": "1s of C in aniline, bonded to N and 2 C; its own record has a doubt; its sort is unchecked against measurements. Its energy was slow to settle, as La₂O₃'s is without a hole too.", "r²SCAN": 290.32, "HSE06": 290.44, "PBEsol": 290.29}], "agreement": {"margin": 0.1, "all methods": {"on_each_member's_sign": {"agree": 2, "disagree": 0}, "on_each_pair's_order": {"agree": 1, "disagree": 0}}, "HSE06 against r²SCAN": {"on_each_member's_sign": {"agree": 2, "disagree": 0}, "on_each_pair's_order": {"agree": 1, "disagree": 0}, "mean_difference": 0.13, "mean_absolute_difference_as_percent_of_the_mean_size": 0.0, "mean_absolute_difference_in_changes_between_members_as_percent_of_their_mean_size": 3.2}, "PBEsol against r²SCAN": {"on_each_member's_sign": {"agree": 2, "disagree": 0}, "on_each_pair's_order": {"agree": 1, "disagree": 0}, "mean_difference": -0.02, "mean_absolute_difference_as_percent_of_the_mean_size": 0.0, "mean_absolute_difference_in_changes_between_members_as_percent_of_their_mean_size": 3.2}}}, {"quantity": "shift from free aniline's C bonded to N and 2 C, in eV", "methods_and_checks": ["Plane-wave PAW DFT in VASP 6.6.1, as the difference of total energies with and without a core hole, corrected on a surface for the hole's periodic images. Each functional takes the same structure, which r²SCAN+rVV10 in our DFT code relaxed, mostly from a learned potential's proposal. Each element's binding energies are tied to one measured line, so the functionals' agreement on their size shows little, and it's their changes between members that test them. The runs have a frozen core, and on our test molecules r²SCAN's 2p shifts of Al, Si, P and S were on average 6 to 7% larger than all-electron PySCF's, by up to 0.6 eV, and some metals' were off by as large a share or more. A small shift whose initial- and final-state parts nearly cancel can be off by a larger one. A member with unlike atoms of an element gives the sort that its note names. Unless the quantity names an element, that atom can be of another element from one member to the next, as the one that binds comes first. Outside metals each face has its own zero, its vacuum level, so a change of binding energy between faces includes that of their potentials, and spectra wouldn't show it as it stands. Members can differ in their site and coverage, and their own records have the known errors."], "members": [{"member": "bare hexagonal La₂O₃(0001)", "note": "1s of C in aniline, bonded to N and 2 C, and to La of the surface; counted from free aniline's C bonded to N and 2 C; its own record has a doubt; its sort is unchecked against measurements. Its energy was slow to settle, as La₂O₃'s is without a hole too.", "r²SCAN": -0.38, "HSE06": -0.32, "PBEsol": -0.46}, {"member": "hydroxylated hexagonal La₂O₃(0001), with 10.0 OH per nm²", "note": "1s of C in aniline, bonded to N and 2 C; counted from free aniline's C bonded to N and 2 C; its own record has a doubt; its sort is unchecked against measurements. Its energy was slow to settle, as La₂O₃'s is without a hole too.", "r²SCAN": -1.02, "HSE06": -0.96, "PBEsol": -1.11}], "agreement": {"margin": 0.1, "all methods": {"on_each_member's_sign": {"agree": 2, "disagree": 0}, "on_each_pair's_order": {"agree": 1, "disagree": 0}}, "HSE06 against r²SCAN": {"on_each_member's_sign": {"agree": 2, "disagree": 0}, "on_each_pair's_order": {"agree": 1, "disagree": 0}, "mean_difference": 0.06, "mean_absolute_difference_as_percent_of_the_mean_size": 8.6, "mean_absolute_difference_in_changes_between_members_as_percent_of_their_mean_size": 0.0}, "PBEsol against r²SCAN": {"on_each_member's_sign": {"agree": 2, "disagree": 0}, "on_each_pair's_order": {"agree": 1, "disagree": 0}, "mean_difference": -0.085, "mean_absolute_difference_as_percent_of_the_mean_size": 12.1, "mean_absolute_difference_in_changes_between_members_as_percent_of_their_mean_size": 1.6}}}, {"quantity": "shift from free aniline's C bonded to H and 2 C, in eV", "methods_and_checks": ["Plane-wave PAW DFT in VASP 6.6.1, as the difference of total energies with and without a core hole, corrected on a surface for the hole's periodic images. Each functional takes the same structure, which r²SCAN+rVV10 in our DFT code relaxed, mostly from a learned potential's proposal. Each element's binding energies are tied to one measured line, so the functionals' agreement on their size shows little, and it's their changes between members that test them. The runs have a frozen core, and on our test molecules r²SCAN's 2p shifts of Al, Si, P and S were on average 6 to 7% larger than all-electron PySCF's, by up to 0.6 eV, and some metals' were off by as large a share or more. A small shift whose initial- and final-state parts nearly cancel can be off by a larger one. A member with unlike atoms of an element gives the sort that its note names. Unless the quantity names an element, that atom can be of another element from one member to the next, as the one that binds comes first. Outside metals each face has its own zero, its vacuum level, so a change of binding energy between faces includes that of their potentials, and spectra wouldn't show it as it stands. Members can differ in their site and coverage, and their own records have the known errors."], "members": [{"member": "bare hexagonal La₂O₃(0001)", "note": "1s of C in aniline, bonded to H and 2 C, and to La of the surface; counted from free aniline's C bonded to H and 2 C (the mean of 2 such atoms, at 290.08 eV in r²SCAN); its own record has a doubt; its sort is unchecked against measurements. Its energy was slow to settle, as La₂O₃'s is without a hole too.", "r²SCAN": -0.34, "HSE06": -0.29, "PBEsol": -0.41}, {"member": "hydroxylated hexagonal La₂O₃(0001), with 10.0 OH per nm²", "note": "1s of C in aniline, bonded to H and 2 C; counted from free aniline's C bonded to H and 2 C (the one at 289.86 eV in r²SCAN, 1.39 and 1.40 Å from its heavy neighbours); its own record has a doubt; its sort is unchecked against measurements. Its energy was slow to settle, as La₂O₃'s is without a hole too. Of its like atoms that share a line, only the one with the hole gives the shift. They differ in the gas, so a step to another member can include a change of atom.", "r²SCAN": -0.93, "HSE06": -0.89, "PBEsol": -1.01}], "agreement": {"margin": 0.1, "all methods": {"on_each_member's_sign": {"agree": 2, "disagree": 0}, "on_each_pair's_order": {"agree": 1, "disagree": 0}}, "HSE06 against r²SCAN": {"on_each_member's_sign": {"agree": 2, "disagree": 0}, "on_each_pair's_order": {"agree": 1, "disagree": 0}, "mean_difference": 0.045, "mean_absolute_difference_as_percent_of_the_mean_size": 7.1, "mean_absolute_difference_in_changes_between_members_as_percent_of_their_mean_size": 1.7}, "PBEsol against r²SCAN": {"on_each_member's_sign": {"agree": 2, "disagree": 0}, "on_each_pair's_order": {"agree": 1, "disagree": 0}, "mean_difference": -0.075, "mean_absolute_difference_as_percent_of_the_mean_size": 11.8, "mean_absolute_difference_in_changes_between_members_as_percent_of_their_mean_size": 1.7}}}, {"quantity": "shift from the substrate's own line, of a surface atom that the species has changed, in eV", "methods_and_checks": ["Plane-wave PAW DFT in VASP 6.6.1, as the difference of total energies with and without a core hole, corrected on a surface for the hole's periodic images. Each functional takes the same structure, which r²SCAN+rVV10 in our DFT code relaxed, mostly from a learned potential's proposal. Each element's binding energies are tied to one measured line, so the functionals' agreement on their size shows little, and it's their changes between members that test them. The runs have a frozen core, and on our test molecules r²SCAN's 2p shifts of Al, Si, P and S were on average 6 to 7% larger than all-electron PySCF's, by up to 0.6 eV, and some metals' were off by as large a share or more. A small shift whose initial- and final-state parts nearly cancel can be off by a larger one. A member with unlike atoms of an element gives the sort that its note names. Unless the quantity names an element, that atom can be of another element from one member to the next, as the one that binds comes first. Outside metals each face has its own zero, its vacuum level, so a change of binding energy between faces includes that of their potentials, and spectra wouldn't show it as it stands. Members can differ in their site and coverage, and their own records have the known errors."], "members": [{"member": "bare hexagonal La₂O₃(0001)", "note": "1s of surface O bonded to 4 La; its own record has a doubt; its sort is unchecked against measurements. Its energy was slow to settle, as La₂O₃'s is without a hole too.", "r²SCAN": -0.17, "HSE06": -0.16, "PBEsol": -0.18}, {"member": "hydroxylated hexagonal La₂O₃(0001), with 10.0 OH per nm²", "note": "1s of surface O bonded to H and 2 La; its own record has a doubt; its sort is unchecked against measurements. Its energy was slow to settle, as La₂O₃'s is without a hole too.", "r²SCAN": 2.46, "HSE06": 2.51, "PBEsol": 2.23}], "agreement": {"margin": 0.1, "all methods": {"on_each_member's_sign": {"agree": 2, "disagree": 0}, "on_each_pair's_order": {"agree": 1, "disagree": 0}}, "HSE06 against r²SCAN": {"on_each_member's_sign": {"agree": 2, "disagree": 0}, "on_each_pair's_order": {"agree": 1, "disagree": 0}, "mean_difference": 0.03, "mean_absolute_difference_as_percent_of_the_mean_size": 2.3, "mean_absolute_difference_in_changes_between_members_as_percent_of_their_mean_size": 1.5}, "PBEsol against r²SCAN": {"on_each_member's_sign": {"agree": 2, "disagree": 0}, "on_each_pair's_order": {"agree": 1, "disagree": 0}, "mean_difference": -0.12, "mean_absolute_difference_as_percent_of_the_mean_size": 9.1, "mean_absolute_difference_in_changes_between_members_as_percent_of_their_mean_size": 8.4}}}]}